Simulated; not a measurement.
{"material": "amorphous Si₇₆B₂₄ oxynitride with 62% N", "nominal_atomic_percent": {"B": 9.86, "N": 36.54, "O": 22.39, "Si": 31.21}, "how_its_cells_were_made": "The learned potential PET-MAD-S 1.6 cooled 6 melts of about 100 atoms (starting temperature 3800 to 4400 K) at 110 to 120 K/ps, with its pressure corrected to DFT's, to 45% of their starting temperature, and then to 300 K in a few ps. VASP, in r²SCAN+rVV10 without spin, then relaxed each glass's atoms and volume at 0 K. Springs kept the hot anions from pairing. So fast a quench leaves more disorder than a real glass has, and the composition may really crystallise or unmix.", "caution": "Some of these results are doubtful; see the notes after them.", "cell": "Number 4 of 6. One cell's values scatter about the glass's.", "atoms_in_the_cell": {"B": 10, "N": 38, "O": 22, "Si": 32}, "structure": {"method": "A learned potential's quench, last relaxed in r²SCAN+rVV10 by our DFT code.", "cubic_cell_side_angstrom": 10.748, "positions_angstrom": {"B": [[0.9, 8.03, 3.73], [5.92, 8.86, 1.98], [8.77, 6.3, 9.44], [9.28, 2.54, 7.58], [10.62, 8.84, 5.84], [9.72, 9.83, 3.81], [5.39, 5.68, 7.18], [5.59, 1.35, 7.81], [10.37, 8.81, 1.74], [0.59, 6.24, 2.13]], "N": [[7.75, 9.31, 7.2], [8.75, 10.7, 3.17], [10.47, 8.25, 7.16], [6.38, 3.56, 9.89], [6.56, 10.39, 5.07], [2.75, 7.44, 7.44], [4.58, 3.29, 4.92], [2.53, 4.97, 4.38], [10.24, 5.86, 2.95], [1.12, 5.68, 6.9], [9.91, 9.92, 5.24], [6.04, 10.16, 2.39], [6.67, 5.01, 7.04], [4.93, 8.96, 6.28], [10.18, 8.73, 0.48], [3.24, 5.2, 1.62], [6.01, 4.33, 1.7], [2.52, 5.12, 9.38], [0.94, 8.11, 5.16], [9.21, 10.05, 9.02], [7.08, 5.08, 4.1], [2.41, 3.02, 6.49], [9.3, 5.39, 5.88], [8.93, 1.24, 7.08], [4.57, 6.28, 3.94], [4.25, 2.33, 2.34], [1.64, 7.13, 2.85], [8.13, 5.41, 10.42], [4.1, 5.05, 6.79], [8.34, 3.29, 8.35], [5.35, 2.74, 7.65], [6.68, 0.93, 8.67], [7.02, 7.27, 5.28], [9.81, 5.53, 8.77], [7.32, 2.12, 3.4], [10.58, 8.89, 3.1], [0.05, 0.82, 0.1], [10.58, 3.2, 7.45]], "O": [[0.78, 0.87, 6.59], [5.54, 1.11, 0.24], [3.03, 7.3, 0.07], [9.77, 2.38, 2.14], [8.36, 7.49, 9.03], [10.09, 3.36, 10.54], [5.39, 6.91, 7.64], [2.87, 0.69, 0.33], [0.24, 3.88, 4.75], [5.48, 6.21, 10.44], [1.23, 9.96, 9.5], [9.87, 1.77, 4.68], [4.57, 8.59, 9.16], [2.17, 2.27, 3.96], [0.85, 5.87, 0.84], [8.15, 1.62, 0.18], [1.86, 1.77, 8.86], [5.13, 8.54, 0.91], [4.72, 0.63, 7.04], [3.9, 3.12, 0.1], [6.55, 7.68, 2.58], [4.03, 0.56, 4.56]], "Si": [[4.1, 5.0, 4.96], [6.75, 3.69, 3.13], [4.29, 8.13, 7.63], [1.2, 7.38, 6.7], [1.6, 0.7, 10.07], [9.12, 4.23, 9.62], [2.96, 6.06, 3.08], [6.69, 8.85, 5.95], [1.24, 2.2, 7.43], [10.06, 0.74, 5.9], [2.58, 5.71, 7.88], [10.44, 10.0, 10.18], [6.72, 1.84, 10.18], [1.79, 3.54, 4.88], [4.11, 1.62, 0.75], [4.29, 3.89, 1.49], [9.7, 2.0, 0.56], [8.99, 1.64, 3.34], [6.51, 5.0, 0.1], [3.78, 2.03, 3.91], [6.7, 3.68, 8.18], [4.11, 3.24, 6.62], [7.02, 0.09, 3.46], [10.17, 5.2, 4.4], [10.38, 4.95, 7.28], [8.04, 0.09, 8.02], [4.96, 10.55, 5.65], [6.26, 6.68, 3.79], [9.05, 8.61, 8.09], [7.61, 5.67, 5.72], [4.58, 7.63, 10.51], [2.36, 5.81, 0.14]]}}, "density": {"method": "The volume that VASP's r²SCAN+rVV10 gave after the learned potential's quench.", "known_error": "It was 4% from the measured density (root mean square) in 45 oxide glasses and dense films.", "g_per_cm3": 2.53}, "thermal_conductivity": {"method": "Calculated by the harmonic theory of Allen and Feldman, in r²SCAN+rVV10 without spin, by our plane-wave PAW DFT code. That relaxed the cell's atoms again at its volume, to 0.003 eV/Å, and found its force constants by perturbation theory, at 500 eV and Γ. They were interpolated to 4×4×4 wavevectors, with the long-ranged forces of the Born charges. A mode's diffusivity sums its couplings to the others by the heat flux, and we gave that sum's delta function a Gaussian's standard deviation of 1.8 meV, which is four spacings of the lower half of the modes. The modes have Bose–Einstein statistics, and the structure is frozen at every temperature. Anharmonicity, the long free paths of sound waves, any electrons' heat and a film's interfaces are left out.", "known_error": "It usually reads low, and it failed its check on films. For about 55 bulk oxide glasses at room temperature, it gave a median 0.8 of the measured value, and 0.65 to 1.1 for eight in ten. About a quarter of those were measured as diffusivities, which we multiplied by our own heat capacities. For 19 oxide and nitride films the median was 0.8 too, but that range was 0.5 to 1.6, and it predicted the changes between one laboratory's films no better than assuming none. In–Zn and In–Ga–Zn oxides read 0.45 to 0.75, and no oxide of Hf or Zr could be checked. Other temperatures are nearly unchecked, and the cold values can be much lower still, as Si₃N₄'s was at 100 K.", "cautions": ["Some of these results are doubtful; see the notes after them."], "at_300_k_w_per_m_k": 1.02, "along_x_y_and_z_at_300_k_w_per_m_k": [0.989, 0.943, 1.13], "by_temperature_w_per_m_k": {"100 K": 0.411, "150 K": 0.63, "200 K": 0.797, "250 K": 0.924, "300 K": 1.02, "400 K": 1.16, "500 K": 1.24, "600 K": 1.3}, "notes_on_the_results": {"cautions": ["In this cell, some interpolated modes away from Γ are imaginary, and are left out.", "In this cell, halving or doubling the Gaussian changes the value at 100 K by 11%."]}}, "dielectric_response": {"method": "Perturbation theory in r²SCAN+rVV10 by our DFT code, on a shifted 2×2×2 mesh, with the ions' part from the harmonic modes at Γ. One soft mode can dominate that part in a cell.", "known_error": "These weren't themselves checked against measurements. In 356 oxide cells both constants were a median 2% above those of a method in VASP, whose static constant erred by about 25% against measured oxides. That one was 1.6 to 1.8 times too high for five of nine films with much La or Zr, and only 0.4 to 0.6 of the four highest measured constants, those of Nb₂O₅, SrTa₂O₆, LaLuO₃ and a bismuth borate.", "electronic_dielectric_constant": 3.2, "static_dielectric_constant": 6.03, "mean_born_charges_e": {"B": 2.03, "N": -2.18, "O": -1.79, "Si": 3.18}}, "notes_on_the_results": {"caution": ["In this cell, as last relaxed in r²SCAN+rVV10 by our DFT code, boron has only two neighbours within 2 Å at 1 of 10 sites. The learned potential's fast quench often leaves such atoms, which a real glass needn't have. In r²SCAN+rVV10, cells with them typically have a harmonic mode at 1,800 to 2,100 cm⁻¹, which cells without them lack."]}, "run_times": ["r²SCAN+rVV10 relaxation, perturbation theory with a field and Allen–Feldman sums in our DFT code (102 atoms): 437 s on 16 vCPUs (AMD EPYC)."]}